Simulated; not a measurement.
{"formula": "Bi3ScO6", "space_group": "P2_1/c", "property": "relaxed structure and formation energy", "method": {"name": "r²SCAN", "program": "dft", "known_error": "On oxides and halides in our tests, it missed measured formation enthalpies by 0.07 eV per atom and volumes by 1% on average. Its competing phases and elements may have used any of our builds. Put on one zero, their energies agreed within 0.13 meV per atom in nine of ten, but about one magnetic run in fifty ended in another state."}, "notes": ["A learned potential took the relaxation's first steps, and DFT finished it. No distortion of lower symmetry was looked for, except any that an order of spins or orbitals brings, so the crystal may be unstable against one.", "The values with spin–orbit coupling rest on a further run, with no atom moved. All the others leave it out. In our tests on four compounds of Pb, formation energies lay 0.12 eV per atom below measured enthalpies on average without the coupling, and 0.03 below with it.", "The hull is built from a list of measured and predicted phases of these elements, in the same method. Most of those were relaxed by a learned potential and then loosely by DFT, which in a few left the potential's cell as it was.", "In our tests the cohesive energies of 22 transition metals missed by 0.4 eV per atom on average, and a compound carries its elements' errors in proportion.", "Without spin–orbit coupling, which lowers free atoms of Tl, Pb, Bi and Po, the cohesive energy is too high.", "A label such as Bi1 counts that element's sites, in the structure's order.", "The formation energy is relative to rhombohedral Bi, hcp Sc (ferromagnetic in r²SCAN, unlike the real metal; the moments lower that metal by about 40 meV per Sc atom) and O₂ molecules.", "With spin–orbit coupling a gap in r²SCAN is usually too narrow, so it needn't be nearer the real one than the gap without."], "structure": {"cell": {"a": 5.677, "b": 6.205, "c": 10, "beta": 123.83}, "sites": [["Bi", "2a", 0, 0, 0], ["Bi", "4e", 0.2321, 0.0329, 0.7446], ["Sc", "2d", 0.5, 0, 0.5], ["O", "4e", 0.1209, 0.1641, 0.4425], ["O", "4e", 0.2793, 0.6994, 0.4275], ["O", "4e", 0.4105, 0.0567, 0.2653]], "relaxed_in": "r²SCAN", "before_relaxation": {"source": "a calculated one from the Alexandria database", "space_group": "P2_1/c", "cell": {"a": 5.74, "b": 6.225, "c": 10.103, "beta": 123.9}, "sites": [["Bi", "2a", 0, 0, 0], ["Bi", "4e", 0.2319, 0.0366, 0.7431], ["Sc", "2d", 0.5, 0, 0.5], ["O", "4e", 0.1252, 0.1648, 0.4441], ["O", "4e", 0.273, 0.7004, 0.426], ["O", "4e", 0.4066, 0.0601, 0.2652]]}}, "values": {"formation_energy_eV_per_atom": -1.855, "energy_above_hull_meV_per_atom": 72, "cohesive_energy_eV_per_atom": 4.65, "band_gap_eV": 2.7, "gap_is_direct": false, "least_direct_gap_eV": 2.8, "density_g_per_cm3": 8.71, "volume_Å3_per_atom": 14.63, "magnetic_order": "none", "formation_energy_with_spin_orbit_eV_per_atom": -1.718, "band_gap_with_spin_orbit_eV": 2.33, "least_direct_gap_with_spin_orbit_eV": 2.43, "dimensions_of_bonding": 3, "is_polar": false, "nearest_neighbours_Å": {"Sc–O": 2.14, "Bi–O": 2.16}, "neighbours": {"Bi1": "6 O (2 at 2.36, 2 at 2.39 and 2 at 2.42 Å) [BiO₆ octahedron, angles 85 to 95°]", "Bi2": "8 O (3 at 2.16 to 2.22 and 5 at 2.71 to 3.06 Å) [BiO₃ trigonal pyramid; 1 more O at 3.64 Å]", "Sc": "6 O (4 at 2.14 and 2 at 2.15 Å) [ScO₆ octahedron]", "O1": "1 Sc at 2.15 Å and 4 Bi (2 at 2.20 to 2.36 and 2 at 2.84 to 3.04 Å)", "O2": "1 Sc at 2.14 Å and 3 Bi (1 at 2.22, 1 at 2.42 and 1 at 2.93 Å)", "O3": "1 Sc at 2.14 Å and 3 Bi (1 at 2.16, 1 at 2.39 and 1 at 2.71 Å)"}, "shortest_distances_of_other_pairs_Å": {"Bi–Sc": 3.46, "Bi–Bi": 3.47}, "lowest_mixture_of_other_formulas": [{"formula": "Bi2O3", "space_group": "P2_1/c", "share_of_atoms": 0.75, "formation_energy_eV_per_atom": -1.284, "structure_is_from": "the Materials Project"}, {"formula": "Sc2O3", "space_group": "Ia-3", "share_of_atoms": 0.25, "formation_energy_eV_per_atom": -3.857, "structure_is_from": "the Materials Project"}], "energy_above_that_mixture_meV_per_atom": 72}, "notes_on_the_results": {"notes": ["Through its 6 O, Bi1 shares faces with 2 Bi, edges with 4 Bi, and corners with 2 Bi (Bi–O–Bi 117°) and 6 Sc. Through its 8 O, Bi2 shares faces with 1 Bi and 1 Sc, edges with 6 Bi and 2 Sc, and corners with 7 Bi and 1 Sc. Through its 6 O, Sc shares faces with 2 Bi, edges with 4 Bi, and corners with 8 Bi.", "Another structure of this formula, one from Alexandria in space group R-3, lies 13 meV per atom below the crystal. That structure has a formation energy of −1.868 eV per atom and 16.0 Å³ per atom, and is listed with 20 atoms in its primitive cell. On its own mesh of k-points, that structure's gap is 2.8 eV in r²SCAN.", "No moments survive from a start with parallel spins.", "The band gap is indirect, from the zone-boundary point k = (0, 0.5, 0.5) to the zone-boundary point k = (0.5, 0, 0). The least direct gap lies at the zone-boundary point k = (0.5, 0, 0). Here k is in the reciprocal axes of the conventional cell.", "Without spin–orbit coupling, a wide gap in r²SCAN of an oxide of Bi is typically within about 10% of the measured edge of absorption."]}, "run_times": {"relaxation_and_ground_state": ["The learned potential PET-MAD, first guess at the structure, which DFT may not use (20 atoms): 12 s on 4 vCPUs (AMD EPYC).", "r²SCAN single point, 2 runs (20 atoms): 9 s (24 k-points) and 29 s (36 k-points, spin-polarised) on 4 vCPUs (Intel Xeon).", "r²SCAN single point (20 atoms, 140 k-points): 8 s on 16 vCPUs (AMD EPYC).", "r²SCAN relaxation (20 atoms, 36 k-points, 6 steps): 10 s on 16 vCPUs (AMD EPYC).", "r²SCAN single point with band energies, 2 runs (20 atoms, 36 k-points): 9 s (bands at 29 k-points) and 16 s (bands at 97 k-points) on 16 vCPUs (AMD EPYC).", "r²SCAN+SOC single point with band energies, 2 runs (20 atoms, 24 k-points): 15 s (bands at 12 k-points) and 29 s (with a search for the band edges over many further k-points) on 16 vCPUs (AMD EPYC).", "Together these used 27 vCPU-minutes."]}}